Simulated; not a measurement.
{"formula": "YPdSn", "space_group": "P-62m", "property": "Bader charges", "method": {"name": "r²SCAN, with Bader's analysis of the density", "program": "our DFT code", "known_error": "In our tests on over 100 crystals, our DFT code's and VASP's mean charges of an element differed by 0.01 e in the median, and by about 0.3 e at most, in perchlorates, where our DFT code's match a calculation with all the electrons."}, "notes": ["Sites are numbered by element in the order of the structure's list, and are given only where an element's atoms differ by 0.05 e or more.", "A Bader charge is not an oxidation state: in a salt it's usually smaller, and in an alloy it also counts how the atoms share the space.", "Our own script averages the atoms' charges, and gives any maximum of the density on a bond between two like atoms of a non-metal or metalloid to those atoms.", "Electrons between the atoms, as in an electride, count as an atom's unless the density has a maximum there.", "The values leave out spin–orbit coupling."], "caution": "The crystal's structure or ground state is in some doubt; see the notes after the results.", "structure": {"cell": {"a": 7.493, "c": 4.02}, "sites": [["Y", "3f", 0.4072, 0, 0], ["Pd", "1a", 0, 0, 0], ["Pd", "2d", "1/3", "2/3", 0.5], ["Sn", "3g", 0.7427, 0, 0.5]], "relaxed_in": "r²SCAN", "starting_structure": "a calculated one from the Materials Cloud three-dimensional crystals database, as copied in the data set Massive Atomic Diversity"}, "values": {"mean_charges_e": {"Y": 1.69, "Pd": -1.36, "Sn": -0.33}, "charges_of_unlike_sites_e": {"Pd1": -1.11, "Pd2": -1.49}, "mean_basin_volumes_Å3": {"Y": 15.8, "Pd": 24.4, "Sn": 25.0}}, "ground_state": {"method": "r²SCAN", "program": "our DFT code", "energy_above_hull_meV_per_atom": 5, "magnetic_order": "none"}, "notes_on_the_results": {"notes": ["The remaining notes are on the crystal's structure and ground state.", "The crystal lies 5 meV per atom above another structure of this formula, one from the Materials Project in space group Pnma."]}, "run_times": {"this_property": ["Our DFT code, r²SCAN single point with Bader charges (9 atoms, 588 k-points): 30 s on 4 vCPUs (AMD EPYC)."]}}